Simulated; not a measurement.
{"formula": "La2Rh4Ga3", "space_group": "Cmce", "property": "optical response and colour of a metal", "method": {"name": "r²SCAN", "program": "dft", "known_error": "In our tests on 21 metals, its reflectance near 633 nm missed the measured one by 4 percentage points in the median, but by 19 to 28 in copper, TiN and AuAl₂, and in an earlier test by 38 in VN."}, "notes": ["The spectrum is that of independent particles, without local fields or spin–orbit coupling. The free electrons' damping isn't calculated, but taken as 0.1 eV. The transitions between bands are smeared by 0.1 eV, and their lifetimes, which would smooth peaks and dips, are left out.", "A reflectance is a flat surface's at normal incidence, and the colour is that of its mirror reflection in daylight. They and ε are means over polarisations. The film is free-standing and has that mean ε, and the sunlight is AM1.5G. The sphere is far smaller than the wavelength, and a value for a range is a mean over photon energy.", "r²SCAN misplaces the f levels of La, so the transitions from or to them are unreliable.", "The lowest plasmon is taken as the first energy at which ε₁ rises through zero with an ε₂ under 2, or under 5 if that zero is sharp. The strongest peak of energy loss can lie far higher. Over 8 eV ε₁ often grazes zero, so the plasmon can be many eV wide, and another zero could have counted. Its energy hasn't been tested against measurement."], "structure": {"cell": {"a": 5.709, "b": 15.808, "c": 7.244}, "sites": [["La", "8f", 0, 0.1084, 0.4209], ["Rh", "8e", 0.25, 0.4312, 0.25], ["Rh", "8f", 0, 0.1794, 0.0217], ["Ga", "4a", 0, 0, 0], ["Ga", "8e", 0.25, 0.2714, 0.25]], "relaxed_in": "r²SCAN", "starting_structure": "a calculated one from the Open Quantum Materials Database"}, "values": {"unscreened_plasma_energy_of_free_electrons_eV": 2.67, "least_unscreened_plasma_energy_over_polarisations_eV": 2.36, "polarisation_of_plasmon_and_onset": "along c", "lowest_plasmon_eV": 13.94, "interband_onset_eV": null, "reflectance_percent": {"450 nm": 52, "550 nm": 53, "633 nm": 53, "650 nm": 53}, "permittivity_at_633_nm": {"ε1": 2.7, "ε2": 21}, "interband_ε2": {"0.5 eV": 56, "0.75 eV": 39, "1 eV": 41, "1.25 eV": 31, "1.5 eV": 26, "2 eV": 21, "3 eV": 16, "5 eV": 8.8}, "colour_CIELAB": {"L*": 78, "a*": 0, "b*": 1, "C*": 1}, "sunlight_absorbed_by_an_opaque_piece_percent": 44, "daylight_through_a_10_nm_film_percent": 22, "width_of_hyperbolic_range_eV": 0.0, "absorption_of_a_small_sphere_in_water_um2_per_um3": {"400 to 700 nm": 14, "700 to 1350 nm": 4.9}, "mean_interband_ε2_from_800_to_2500_nm": 37}, "ground_state": {"method": "r²SCAN", "program": "dft", "energy_above_hull_meV_per_atom": 16, "magnetic_order": "none"}, "notes_on_the_results": {"notes": ["The free electrons' plasma energy is 2.67 eV (2.4 along a, 2.8 along b and 2.9 along c). The plasmon is given for light polarised along c, where the crystal conducts best. That polarisation's ε₁ first rises through zero at 0.84 eV, but with an ε₂ of 45 that is too damped to count as a plasmon. The lowest zero that is sharp, or has little loss, is the plasmon at 13.94 eV.", "For light polarised along c, the ε₂ of the transitions between bands is already over 1 at 0.3 eV, the lowest energy that is looked at, so no onset is given. A clear window, in which it stays under 1 just above the plasmon, is looked for only where the plasmon lies under 5 eV.", "At 633 nm, by axis, ε is −3.3 + 21i along a, 5.3 + 20i along b and 6.0 + 23i along c. Depending on the polarisation, it reflects 58% along a, 50% along b and 53% along c, a contrast of 7 points by the unrounded values.", "The absorption of a small sphere of it in water has no strong, clear peak between 0.5 and 5 eV, but rises to 60 μm² per μm³ by 5 eV. The sphere's plasmon needs ε₁ near −3.5 and a small ε₂.", "From 2.26 eV to 3.09 eV, ε₁ is negative for one polarisation and positive for another, and that is the widest of several such stretches. But to count as hyperbolic it has to be larger in size than ε₂ in both, and no such range is 0.05 eV wide. Within that stretch it comes nearest at 2.93 eV, where ε is 1.7 + 15i along a, −1.3 + 14i along b and −2.2 + 19i along c."]}, "run_times": {"this_property": ["r²SCAN single point with independent-particle optics (18 atoms, 200 k-points, 100-point k-mesh for the optics, 314 bands, k·p interpolation between the k-points): 75 s on 16 vCPUs (Intel Xeon)."]}}